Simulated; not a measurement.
{"formula": "SrPtZnGa", "space_group": "R3m", "property": "electric field gradients and quadrupole couplings", "method": {"name": "r²SCAN", "program": "dft", "known_error": "These runs use's own PAW data, which differ from the ground state's."}, "notes": ["The gradients are for atoms at rest. Vzz is the tensor's principal value of largest size. A coupling is the size of eQVzz/h, for the isotope's tabulated quadrupole moment Q (Stone, IAEA, INDC(NDS)-0833, 2021).", "Spin–orbit coupling is left out, which can move the gradients at and beside Pt. In our tests it moved some heavy elements' by next to nothing, and Bi's in Bi₂Se₃ by over half.", "We haven't compared a gradient at Pt with measurement, so the known error doesn't cover it."], "caution": "Some of these results are doubtful; see the notes after them.", "structure": {"cell": {"a": 4.377, "c": 16.4}, "sites": [["Sr", "3a", 0, 0, 0], ["Pt", "3a", 0, 0, 0.1905], ["Zn", "3a", 0, 0, 0.8079], ["Ga", "3a", 0, 0, 0.527]], "relaxed_in": "r²SCAN", "starting_structure": "a calculated one from the Alexandria database"}, "values": {"sites": {"Sr": {"Vzz_1e21_V_per_m2": -7.8, "asymmetry": 0.0, "isotope": "87Sr", "quadrupole_coupling_size_MHz": 57.5, "highest_NQR_line_MHz": 9.58}, "Pt": {"Vzz_1e21_V_per_m2": 26.0, "asymmetry": 0.0, "Vzz_axis": "along c"}, "Zn": {"Vzz_1e21_V_per_m2": 8.56, "asymmetry": 0.0, "isotope": "67Zn", "quadrupole_coupling_size_MHz": 25.2, "highest_NQR_line_MHz": 7.57}, "Ga": {"Vzz_1e21_V_per_m2": 14.0, "asymmetry": 0.0, "isotope": "69Ga", "quadrupole_coupling_size_MHz": 58.0, "highest_NQR_line_MHz": 29.0}}}, "ground_state": {"method": "r²SCAN", "program": "dft", "energy_above_hull_meV_per_atom": 37, "magnetic_order": "none"}, "notes_on_the_results": {"notes": ["By Löwdin's projections in the DFT code, Pt's d orbitals hold 9.14 electrons, and dxy + dx²−y² − (dxz + dyz)/2 − dz² is −0.09, with z along the axis of Vzz. These counts move charge from anions to cations, so they compare only between sites with like neighbours, and to about 0.03 electron. A positive imbalance makes Vzz more positive, but uneven p orbitals, which aren't counted, often outweigh it.", "The gradient at Pt is what is left of large parts that cancel.", "At Sr, Zn and Ga, a coarser mesh of k-points may change the gradient by up to a quarter, or by 0.04 × 10²¹ V/m² where it is small."]}, "run_times": {"this_property": ["r²SCAN single point with electric field gradients (4 atoms, 12,800 k-points): 2.2 min on 4 vCPUs (Intel Xeon).", "r²SCAN single point with electric field gradients on a coarser k-mesh as a check (4 atoms, 5,324 k-points): 84 s on 4 vCPUs (Intel Xeon).", "r²SCAN single point (4 atoms, 2,560 k-points): 35 s on 4 vCPUs (AMD EPYC).", "Together these used 17 vCPU-minutes."]}}